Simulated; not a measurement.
{"formula": "CuBS2", "space_group": "I-42d", "property": "vacancy", "of": {"defect": "S vacancy", "ends_as": "Cu on S's site beside a vacancy of Cu", "charge": 0}, "method": {"name": "r²SCAN supercell, relaxed in a fixed cell", "program": "dft", "known_error": "In 25 pure metals the vacancy's energy was 0.3 eV from the measured one on average and up to 1.1 eV off, and five vacancies other than O's in compounds with a gap were 0.2 to 1.1 eV too low; no alloy or metallic compound was checked, and of magnetic compounds only two oxides, whose O vacancies were 0.3 and 0.9 eV too high."}, "notes": ["It is in a supercell of 64 atoms that repeats every 10.0 Å.", "In the compound the chemical potential of S is at most its element's, and wherever it is lower, the vacancy costs less by as much.", "Only the neutral defect was calculated, though in a crystal with a gap a charged one may cost less.", "The remaining notes are on the crystal's structure and ground state.", "r²SCAN puts Cu's and Ag's filled d levels too high, so such a compound's gap is typically 0.6 to 1.1 eV too narrow, and can close."], "values": {"formation_energy_with_its_atom_put_in_its_element_eV": 3.06, "the_same_with_no_atom_moved_eV": 4.52, "element_as": "orthorhombic S₈ (space group Fddd)", "change_of_net_moment_muB": 0.0}, "structure": {"cell": {"a": 4.988, "c": 9.041}, "sites": [["Cu", "4a", 0, 0, 0], ["B", "4b", 0, 0, 0.5], ["S", "8d", 0.303, 0.25, 0.125]], "relaxed_in": "r²SCAN", "starting_structure": "a calculated one from the Materials Project"}, "ground_state": {"method": "r²SCAN", "program": "dft", "energy_above_hull_meV_per_atom": 0, "magnetic_order": "none"}, "notes_on_the_results": {"notes": ["Relaxing moves the nearest atoms: 2 B by 0.05 Å outwards on average; 2 Cu by between 1.91 Å inwards and 0.13 Å outwards. One Cu atom moves into the empty site and leaves its own, so the defect is an antisite beside a vacancy of Cu. The distances that shorten by 0.4 Å or more, to under 3.6 Å, are 1 Cu–Cu from 3.37 to 2.53 Å, 1 B–Cu from 3.53 to 2.10 Å, 1 B–Cu from 3.37 to 2.12 Å, 2 Cu–S from 3.86 to 3.17 Å, 1 Cu–S from 4.19 to 3.15 Å, 1 Cu–S from 3.74 to 3.25 Å and 2 more, which may include new bonds.", "The crystal's gap in r²SCAN is 1.95 eV, and the vacancy leaves 2.0 empty states in it, about 0.9 eV above the valence band. Its filled levels lie in the valence band or near it, so any electrons that it frees have gone there.", "A learned potential (PET-OMat) gave DFT its first guess. It also pushed the atoms around this vacancy to look for other minima, and the lowest that it reached in that way led DFT to the form that counts. Such a search can miss a still lower one. Also relaxed: the same site from its first guess, 0.27 eV higher (its largest move is Cu's 1.43 Å and its tightest new contact is Cu–Cu at 2.31 Å)."]}, "run_times": {"this_property": ["The learned potential PET-OMat, relaxations of a supercell with a vacancy (63 atoms, 1 defect position): 30 s on 16 vCPUs (Intel Xeon).", "r²SCAN relaxation in a fixed cell, 4 runs (9 k-points): from 60 s (63 atoms, 4 steps) to 8.8 min (63 atoms, 15 steps) on 16 vCPUs (AMD EPYC), summing to 15 min.", "r²SCAN single point, 8 runs (63 atoms): from 13 s (9 k-points) to 2.1 min (9 k-points, spin-polarised) on 16 vCPUs, summing to 10 min.", "r²SCAN single point, 2 runs (8 atoms): 2 s (72 k-points) and 3 s (128 k-points) on 4 vCPUs (AMD EPYC).", "Together these used 6.8 vCPU-hours.", "Its runs, timed or not, include those on the perfect crystal, but not any shared ones behind its element's energy."]}}